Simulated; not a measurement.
{"material": "amorphous Al₅₆Si₄₄ oxide", "nominal_atomic_percent": {"Al": 20.59, "O": 63.24, "Si": 16.18}, "how_its_cells_were_made": "The learned potential PET-MAD-S 1.6 cooled 6 melts of about 99 atoms (starting temperature 3700 to 4400 K) at 81 to 97 K/ps, with its pressure corrected to DFT's, to 45% of their starting temperature, and then to 300 K in a few ps. VASP, in r²SCAN+rVV10 without spin, then relaxed each glass's atoms and volume at 0 K. Springs kept the hot anions from pairing. So fast a quench leaves more disorder than a real glass has, and the composition may really crystallise or unmix.", "cell": "Number 6 of 6. One cell's values scatter about the glass's.", "atoms_in_the_cell": {"Al": 20, "O": 62, "Si": 16}, "structure": {"method": "A learned potential's quench, last relaxed in r²SCAN+rVV10 by our DFT code.", "cubic_cell_side_angstrom": 11.119, "positions_angstrom": {"Al": [[10.61, 5.92, 6.11], [5.34, 2.51, 1.53], [1.67, 9.58, 2.57], [2.98, 6.74, 1.82], [9.29, 4.45, 8.73], [5.66, 4.19, 10.05], [7.53, 10.58, 7.31], [11.02, 2.96, 5.11], [6.29, 10.79, 1.5], [4.7, 7.16, 10.23], [10.19, 9.21, 2.85], [5.17, 5.14, 1.4], [8.75, 1.07, 4.42], [0.61, 6.05, 8.84], [8.33, 4.75, 5.89], [3.53, 5.99, 8.2], [3.36, 9.67, 0.3], [3.61, 9.9, 6.54], [3.8, 5.98, 4.27], [0.78, 10.73, 0.11]], "O": [[3.96, 5.4, 2.66], [11.04, 0.92, 10.6], [5.18, 6.93, 4.61], [0.59, 8.86, 3.79], [7.01, 9.85, 0.23], [3.63, 2.36, 5.18], [7.85, 1.12, 7.75], [0.71, 6.97, 5.67], [3.52, 2.89, 7.76], [10.59, 5.26, 7.75], [6.54, 10.09, 3.06], [2.52, 10.93, 3.22], [8.26, 5.19, 2.7], [5.86, 2.48, 6.69], [6.63, 7.12, 6.83], [4.66, 9.04, 10.34], [6.11, 3.87, 2.43], [8.19, 3.77, 7.37], [4.73, 3.69, 0.33], [2.68, 8.55, 1.55], [5.17, 9.16, 6.18], [8.5, 9.1, 7.13], [2.37, 0.14, 0.7], [10.04, 4.43, 5.31], [7.06, 4.45, 4.84], [7.58, 11.05, 5.38], [4.5, 10.59, 1.4], [1.76, 9.44, 10.35], [9.08, 10.43, 3.55], [1.17, 2.62, 9.05], [8.14, 2.46, 3.54], [1.88, 5.76, 0.93], [3.07, 7.28, 9.4], [9.51, 7.64, 2.78], [0.15, 9.93, 1.59], [6.5, 1.34, 1.24], [6.59, 5.27, 0.08], [3.01, 4.85, 5.3], [10.15, 1.53, 5.23], [7.72, 8.4, 4.78], [4.11, 0.43, 6.79], [2.46, 7.08, 3.7], [8.92, 6.49, 6.13], [4.5, 6.7, 0.75], [8.29, 5.74, 9.27], [3.88, 1.95, 2.27], [2.06, 5.0, 8.29], [3.98, 6.86, 6.84], [4.84, 5.55, 9.26], [11.06, 5.58, 10.31], [9.78, 3.09, 9.63], [0.77, 7.72, 8.5], [6.56, 7.6, 10.03], [1.33, 3.19, 6.42], [2.5, 9.07, 5.46], [10.56, 5.41, 1.75], [8.59, 6.85, 0.59], [6.51, 3.02, 9.18], [1.24, 3.17, 3.99], [6.53, 10.01, 8.66], [2.8, 9.55, 8.03], [0.56, 3.38, 0.39]], "Si": [[1.99, 3.36, 7.93], [7.61, 6.37, 10.55], [7.59, 9.88, 4.19], [0.51, 5.02, 0.6], [5.23, 7.55, 6.08], [7.09, 2.52, 7.78], [7.45, 3.92, 3.36], [9.23, 6.27, 1.99], [2.43, 3.41, 5.02], [3.33, 0.5, 2.04], [6.31, 9.31, 10.05], [1.58, 7.97, 4.79], [4.33, 1.97, 6.61], [7.98, 7.85, 6.3], [2.05, 8.57, 8.97], [0.02, 2.49, 10.24]]}}, "density": {"method": "The volume that VASP's r²SCAN+rVV10 gave after the learned potential's quench.", "known_error": "It was 4% from the measured density (root mean square) in 45 oxide glasses and dense films.", "g_per_cm3": 2.39}, "thermal_conductivity": {"method": "Calculated by the harmonic theory of Allen and Feldman, in r²SCAN+rVV10 without spin, by our plane-wave PAW DFT code. That relaxed the cell's atoms again at its volume, to 0.003 eV/Å, and found its force constants by perturbation theory, at 500 eV and Γ. They were interpolated to 4×4×4 wavevectors, with the long-ranged forces of the Born charges. A mode's diffusivity sums its couplings to the others by the heat flux, and we gave that sum's delta function a Gaussian's standard deviation of 1.5 meV, which is four spacings of the lower half of the modes. The modes have Bose–Einstein statistics, and the structure is frozen at every temperature. Anharmonicity, the long free paths of sound waves, any electrons' heat and a film's interfaces are left out.", "known_error": "It usually reads low, and it failed its check on films. For about 55 bulk oxide glasses at room temperature, it gave a median 0.8 of the measured value, and 0.65 to 1.1 for eight in ten. About a quarter of those were measured as diffusivities, which we multiplied by our own heat capacities. For 19 oxide and nitride films the median was 0.8 too, but that range was 0.5 to 1.6, and it predicted the changes between one laboratory's films no better than assuming none. In–Zn and In–Ga–Zn oxides read 0.45 to 0.75, and no oxide of Hf or Zr could be checked. Other temperatures are nearly unchecked, and the cold values can be much lower still, as Si₃N₄'s was at 100 K.", "at_300_k_w_per_m_k": 0.9, "along_x_y_and_z_at_300_k_w_per_m_k": [0.883, 1.07, 0.747], "by_temperature_w_per_m_k": {"100 K": 0.413, "150 K": 0.597, "200 K": 0.73, "250 K": 0.827, "300 K": 0.9, "400 K": 0.998, "500 K": 1.06, "600 K": 1.1}}, "dielectric_response": {"method": "Perturbation theory in r²SCAN+rVV10 by our DFT code, on a shifted 2×2×2 mesh, with the ions' part from the harmonic modes at Γ. One soft mode can dominate that part in a cell.", "known_error": "These weren't themselves checked against measurements. In 356 oxide cells both constants were a median 2% above those of a method in VASP, whose static constant erred by about 25% against measured oxides. That one was 1.6 to 1.8 times too high for five of nine films with much La or Zr, and only 0.4 to 0.6 of the four highest measured constants, those of Nb₂O₅, SrTa₂O₆, LaLuO₃ and a bismuth borate.", "electronic_dielectric_constant": 2.29, "static_dielectric_constant": 4.84, "mean_born_charges_e": {"Al": 2.64, "O": -1.65, "Si": 3.08}}, "run_times": ["r²SCAN+rVV10 relaxation, perturbation theory with a field and Allen–Feldman sums in our DFT code (98 atoms): 329 s on 16 vCPUs (AMD EPYC)."]}